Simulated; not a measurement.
{"material": "monolayer WSSe (S side down) on Au(111)", "family": "contacts to monolayer semiconductors", "design": {"channel": "S-down-WSSe", "contact": "Au", "face": null}, "system": "monolayer WSSe (S side down) on Au(111)", "channel": "WSSe (S side down)", "contact": "Au", "contact_structure": "fcc", "contact_face": "(111)", "method": "One unstrained sheet on a slab of the contact, relaxed in r²SCAN+rVV10 by our DFT code, with 0.1 eV of Gaussian smearing, from a structure that the learned potential PET-MAD had chosen and relaxed. The free sheet's HSE06 band edges, with spin–orbit shifts from r²SCAN in VASP, are placed by the electrostatic potential at the sheet's innermost atoms. The values are the cells' weighted mean.", "check_against_measurements": {"summary": "Against published spectra of 18 monolayers on clean conductors (such as those of Bruix et al.), hole barriers were 0.20 eV off (root mean square, and 0.64 at worst), and the change from one channel to another 0.13 eV off, while three monolayer transistors' electron barriers (Xing et al. and Liu et al.) were 0.16 to 0.63 eV under the calculated ones. The change from one contact to another is much less sure: in those spectra it was 0.23 eV off, no better than predicting no change (0.20), and in devices, mostly of thicker flakes that were calculated as one sheet, it was 0.34 eV off against 0.42, a gain that rests on one laboratory's series, with only 5 of 14 large calculated changes measured at half their size or more. One more measured contact gave no result, as its relaxation didn't settle. A later comparison, with one spectrum each of MoSSe, WSSe, PtTe₂, phosphorene, arsenene and PbI₂ (such as that of Sakano et al.), was worse: their hole barriers were 0.38 eV off (0.73 for phosphorene), and a change of channel 0.41 eV, against 0.73 for predicting none. Beyond those, only the dichalcogenides of Mo and W, PtSe₂, InSe and GaSe were compared. The other properties, the metallic compounds and most of the other contacts weren't.", "properties": {"electron barrier": {"bar": "missed, with an error of 0.23 eV in a change of contact in spectra, against 0.20 for predicting no change, though it met the bar in devices and, over all the spectra, for a change of channel", "least_change_taken_as_resolved": "0.45 eV"}, "hole barrier": {"bar": "missed, with an error of 0.23 eV in a change of contact in spectra, against 0.20 for predicting no change, though it met the bar in devices and, over all the spectra, for a change of channel", "least_change_taken_as_resolved": "0.45 eV"}}, "failed": {"a barrier's change between two contacts, against spectra": "an error in a change of 0.23 eV, against a bar of 0.40 and 0.20 for predicting no change, though it beat that against devices"}}, "limits": "This is an ideal, clean and static contact to an undoped sheet, unlike a metal that is evaporated straight onto one. The free sheet's edges are moved rigidly, which leaves out the contact's screening of the gap and the mixing of their states. Barriers read from transistors can be far lower. Only pure Fe, Co and Ni have spin, and no charge density wave is looked for, though a contact's free top layer can relax into one. The sheet can shift one thin slab's work function by up to about 0.3 eV.", "notes": ["its edges are moved with the potential at its middle, so once carriers enter a band that lies on one side, the barriers can be off by about 0.3 eV"], "definitions": "The electron barrier is the sheet's conduction edge less the Fermi level, and the hole barrier the Fermi level less its valence edge. The spacing is between the two facing planes of atoms. The work of separation parts the two without letting either relax.", "free_sheet": {"structure": "Janus 2H", "lattice_A": [3.233, 3.233], "ionisation_energy_eV": 5.964, "electron_affinity_eV": 4.034}, "values": {"electron_barrier_eV": 0.602, "hole_barrier_eV": 1.328, "work_function_of_slab_underside_eV": 5.247, "vacuum_level_change_on_adding_sheet_eV": -1.293, "rigid_work_of_separation_J_per_m2": 0.609, "spacing_between_outer_planes_A": 2.848}, "cells": [{"contact_thickness": "4 planes", "contact_strains": [0.0052, 0.0052], "area_A2": 117.67, "weight": 0.5, "values": {"electron_barrier_eV": 0.597, "hole_barrier_eV": 1.333, "work_function_of_slab_underside_eV": 5.279, "vacuum_level_change_on_adding_sheet_eV": -1.336, "rigid_work_of_separation_J_per_m2": 0.576, "spacing_between_outer_planes_A": 2.876}, "largest_force_eV_per_A": 0.018, "structure_from_learned_potential": {"cell_A": [[-3.233, 11.199, 0.0], [-8.082, -8.4, 0.0], [0.0, 0.0, 27.394]], "symbols": ["W", "S", "Se", "W", "S", "Se", "W", "S", "Se", "W", "S", "Se", "W", "S", "Se", "W", "S", "Se", "W", "S", "Se", "W", "S", "Se", "W", "S", "Se", "W", "S", "Se", "W", "S", "Se", "W", "S", "Se", "W", "S", "Se", "Au", "Au", "Au", "Au", "Au", "Au", "Au", "Au", "Au", "Au", "Au", "Au", "Au", "Au", "Au", "Au", "Au", "Au", "Au", "Au", "Au", "Au", "Au", "Au", "Au", "Au", "Au", "Au", "Au", "Au", "Au", "Au", "Au", "Au", "Au", "Au", "Au", "Au", "Au", "Au", "Au", "Au", "Au", "Au", "Au", "Au", "Au", "Au", "Au", "Au", "Au", "Au", "Au", "Au", "Au", "Au", "Au", "Au", "Au", "Au", "Au", "Au", "Au", "Au"], "positions_A": [[-13.646, -0.486, 18.689], [-13.633, 1.378, 17.154], [-13.64, 1.38, 20.393], [-15.253, 2.318, 18.693], [-15.252, 4.184, 17.161], [-15.26, 4.185, 20.394], [-16.879, 5.121, 18.696], [-16.89, 6.981, 17.156], [-16.886, 6.987, 20.394], [-12.028, 2.318, 18.695], [-12.027, 4.192, 17.161], [-12.026, 4.187, 20.394], [-13.645, 5.121, 18.699], [-13.649, 6.986, 17.162], [-13.646, 6.989, 20.394], [-15.269, 7.915, 18.695], [-15.266, 9.771, 17.154], [-15.264, 9.783, 20.392], [-10.415, 5.13, 18.694], [-10.411, 7.003, 17.154], [-10.408, 6.995, 20.394], [-12.027, 7.924, 18.696], [-12.024, 9.789, 17.16], [-12.026, 9.79, 20.391], [-13.648, 10.715, 18.693], [-13.645, 12.582, 17.16], [-13.644, 12.584, 20.39], [-7.187, 5.123, 18.69], [-7.182, 6.986, 17.149], [-7.18, 6.988, 20.392], [-8.792, 7.926, 18.689], [-8.779, 9.792, 17.153], [-8.789, 9.789, 20.392], [-10.406, 10.722, 18.693], [-10.41, 12.588, 17.161], [-10.414, 12.588, 20.391], [-12.032, 13.524, 18.693], [-12.039, 15.396, 17.155], [-12.033, 15.391, 20.392], [-2.418, 8.433, 14.224], [-4.411, 6.343, 14.252], [-1.607, 5.592, 14.225], [-6.4, 4.205, 14.248], [-3.603, 3.512, 14.237], [-0.795, 2.77, 14.239], [-8.45, 2.09, 14.221], [-5.655, 1.394, 14.224], [-2.851, 0.716, 14.241], [0.011, 0.01, 14.224], [-7.698, -0.726, 14.227], [-4.886, -1.412, 14.254], [-2.035, -2.056, 14.251], [-6.873, -3.55, 14.254], [-4.02, -4.2, 14.265], [-6.012, -6.334, 14.249], [-10.103, 1.633, 11.84], [-4.041, 7.933, 11.84], [-9.295, -1.167, 11.84], [-6.062, 5.833, 11.84], [-3.233, 5.133, 11.84], [-8.487, -3.966, 11.84], [-8.082, 3.733, 11.84], [-5.254, 3.033, 11.84], [-2.425, 2.333, 11.84], [-7.678, -6.766, 11.84], [-7.274, 0.933, 11.84], [-4.445, 0.233, 11.84], [-1.616, -0.467, 11.84], [-6.466, -1.867, 11.84], [-3.637, -2.566, 11.84], [-5.658, -4.666, 11.84], [-9.699, 3.266, 9.441], [-3.637, 9.566, 9.441], [-8.891, 0.467, 9.441], [-5.658, 7.466, 9.441], [-2.829, 6.766, 9.441], [-8.082, -2.333, 9.441], [-7.678, 5.366, 9.441], [-4.85, 4.666, 9.441], [-2.021, 3.966, 9.441], [-7.274, -5.133, 9.441], [-6.87, 2.566, 9.441], [-4.041, 1.867, 9.441], [-1.212, 1.167, 9.441], [-6.062, -0.233, 9.441], [-3.233, -0.933, 9.441], [-5.254, -3.033, 9.441], [-6.062, -6.3, 7.0], [0.0, 0.0, 7.0], [-8.487, 2.1, 7.0], [-2.021, -2.1, 7.0], [-2.425, 8.4, 7.0], [-7.678, -0.7, 7.0], [-4.041, -4.2, 7.0], [-4.445, 6.3, 7.0], [-1.616, 5.6, 7.0], [-6.87, -3.5, 7.0], [-6.466, 4.2, 7.0], [-3.637, 3.5, 7.0], [-8.891, -5.6, 7.0], [-5.658, 1.4, 7.0], [-2.829, 0.7, 7.0], [-4.85, -1.4, 7.0]]}, "structure_after_dft": {"cell_A": [[-3.233, 11.199, 0.0], [-8.082, -8.4, 0.0], [0.0, 0.0, 27.394]], "symbols": ["W", "S", "Se", "W", "S", "Se", "W", "S", "Se", "W", "S", "Se", "W", "S", "Se", "W", "S", "Se", "W", "S", "Se", "W", "S", "Se", "W", "S", "Se", "W", "S", "Se", "W", "S", "Se", "W", "S", "Se", "W", "S", "Se", "Au", "Au", "Au", "Au", "Au", "Au", "Au", "Au", "Au", "Au", "Au", "Au", "Au", "Au", "Au", "Au", "Au", "Au", "Au", "Au", "Au", "Au", "Au", "Au", "Au", "Au", "Au", "Au", "Au", "Au", "Au", "Au", "Au", "Au", "Au", "Au", "Au", "Au", "Au", "Au", "Au", "Au", "Au", "Au", "Au", "Au", "Au", "Au", "Au", "Au", "Au", "Au", "Au", "Au", "Au", "Au", "Au", "Au", "Au", "Au", "Au", "Au", "Au", "Au"], "positions_A": [[-13.645, -0.485, 18.593], [-13.636, 1.379, 17.062], [-13.641, 1.381, 20.298], [-15.253, 2.32, 18.599], [-15.252, 4.186, 17.071], [-15.262, 4.185, 20.304], [-16.878, 5.12, 18.601], [-16.888, 6.982, 17.065], [-16.886, 6.987, 20.3], [-12.027, 2.319, 18.599], [-12.031, 4.195, 17.071], [-12.026, 4.186, 20.303], [-13.644, 5.121, 18.607], [-13.65, 6.984, 17.072], [-13.646, 6.99, 20.305], [-15.267, 7.915, 18.601], [-15.268, 9.77, 17.063], [-15.263, 9.784, 20.297], [-10.416, 5.129, 18.599], [-10.413, 7.002, 17.064], [-10.409, 6.994, 20.299], [-12.029, 7.924, 18.601], [-12.025, 9.787, 17.067], [-12.025, 9.791, 20.297], [-13.646, 10.716, 18.596], [-13.648, 12.584, 17.067], [-13.644, 12.584, 20.296], [-7.186, 5.122, 18.594], [-7.182, 6.987, 17.056], [-7.18, 6.988, 20.294], [-8.792, 7.925, 18.593], [-8.779, 9.792, 17.061], [-8.791, 9.789, 20.296], [-10.406, 10.723, 18.596], [-10.409, 12.591, 17.067], [-10.415, 12.588, 20.297], [-12.032, 13.523, 18.595], [-12.041, 15.399, 17.063], [-12.033, 15.389, 20.296], [-2.433, 8.43, 14.169], [-4.433, 6.336, 14.203], [-1.631, 5.598, 14.175], [-6.419, 4.196, 14.199], [-3.623, 3.504, 14.18], [-0.807, 2.787, 14.181], [-8.461, 2.091, 14.166], [-5.656, 1.384, 14.174], [-2.843, 0.712, 14.184], [0.01, 0.018, 14.173], [-7.705, -0.723, 14.172], [-4.886, -1.413, 14.21], [-2.039, -2.058, 14.207], [-6.888, -3.538, 14.206], [-4.032, -4.2, 14.231], [-6.025, -6.323, 14.201], [-10.103, 1.633, 11.845], [-4.041, 7.933, 11.845], [-9.295, -1.167, 11.845], [-6.062, 5.833, 11.845], [-3.233, 5.133, 11.845], [-8.487, -3.966, 11.845], [-8.082, 3.733, 11.845], [-5.254, 3.033, 11.845], [-2.425, 2.333, 11.845], [-7.678, -6.766, 11.845], [-7.274, 0.933, 11.845], [-4.445, 0.233, 11.845], [-1.616, -0.467, 11.845], [-6.466, -1.867, 11.845], [-3.637, -2.566, 11.845], [-5.658, -4.666, 11.845], [-9.699, 3.266, 9.53], [-3.637, 9.566, 9.53], [-8.891, 0.467, 9.53], [-5.658, 7.466, 9.53], [-2.829, 6.766, 9.53], [-8.082, -2.333, 9.53], [-7.678, 5.366, 9.53], [-4.85, 4.666, 9.53], [-2.021, 3.966, 9.53], [-7.274, -5.133, 9.53], [-6.87, 2.566, 9.53], [-4.041, 1.867, 9.53], [-1.212, 1.167, 9.53], [-6.062, -0.233, 9.53], [-3.233, -0.933, 9.53], [-5.254, -3.033, 9.53], [-6.062, -6.3, 7.173], [0.0, 0.0, 7.173], [-8.487, 2.1, 7.173], [-2.021, -2.1, 7.173], [-2.425, 8.4, 7.173], [-7.678, -0.7, 7.173], [-4.041, -4.2, 7.173], [-4.445, 6.3, 7.173], [-1.616, 5.6, 7.173], [-6.87, -3.5, 7.173], [-6.466, 4.2, 7.173], [-3.637, 3.5, 7.173], [-8.891, -5.6, 7.173], [-5.658, 1.4, 7.173], [-2.829, 0.7, 7.173], [-4.85, -1.4, 7.173]]}}, {"contact_thickness": "5 planes", "contact_strains": [0.0052, 0.0052], "area_A2": 117.67, "weight": 0.5, "values": {"electron_barrier_eV": 0.607, "hole_barrier_eV": 1.323, "work_function_of_slab_underside_eV": 5.214, "vacuum_level_change_on_adding_sheet_eV": -1.25, "rigid_work_of_separation_J_per_m2": 0.642, "spacing_between_outer_planes_A": 2.82}, "largest_force_eV_per_A": 0.013, "structure_from_learned_potential": {"cell_A": [[-3.233, 11.199, 0.0], [-8.082, -8.4, 0.0], [0.0, 0.0, 29.806]], "symbols": ["W", "S", "Se", "W", "S", "Se", "W", "S", "Se", "W", "S", "Se", "W", "S", "Se", "W", "S", "Se", "W", "S", "Se", "W", "S", "Se", "W", "S", "Se", "W", "S", "Se", "W", "S", "Se", "W", "S", "Se", "W", "S", "Se", "Au", "Au", "Au", "Au", "Au", "Au", "Au", "Au", "Au", "Au", "Au", "Au", "Au", "Au", "Au", "Au", "Au", "Au", "Au", "Au", "Au", "Au", "Au", "Au", "Au", "Au", "Au", "Au", "Au", "Au", "Au", "Au", "Au", "Au", "Au", "Au", "Au", "Au", "Au", "Au", "Au", "Au", "Au", "Au", "Au", "Au", "Au", "Au", "Au", "Au", "Au", "Au", "Au", "Au", "Au", "Au", "Au", "Au", "Au", "Au", "Au", "Au", "Au", "Au", "Au", "Au", "Au", "Au", "Au", "Au", "Au", "Au", "Au", "Au", "Au", "Au", "Au", "Au", "Au", "Au"], "positions_A": [[-16.564, -3.966, 21.108], [-16.562, -2.101, 19.573], [-16.563, -2.099, 22.803], [-18.185, -1.173, 21.106], [-18.182, 0.696, 19.572], [-18.181, 0.696, 22.802], [-19.798, 1.63, 21.107], [-19.797, 3.504, 19.574], [-19.796, 3.499, 22.806], [-14.944, -1.167, 21.105], [-14.949, 0.7, 19.573], [-14.952, 0.7, 22.802], [-16.57, 1.637, 21.105], [-16.575, 3.509, 19.566], [-16.569, 3.503, 22.804], [-18.184, 4.441, 21.106], [-18.18, 6.312, 19.567], [-18.178, 6.305, 22.805], [-13.335, 1.633, 21.107], [-13.344, 3.493, 19.567], [-13.34, 3.499, 22.805], [-14.956, 4.435, 21.102], [-14.948, 6.298, 19.561], [-14.949, 6.299, 22.804], [-16.561, 7.236, 21.102], [-16.55, 9.102, 19.566], [-16.56, 9.1, 22.804], [-10.1, 1.632, 21.111], [-10.104, 3.496, 19.574], [-10.101, 3.501, 22.806], [-11.723, 4.427, 21.106], [-11.719, 6.283, 19.567], [-11.718, 6.294, 22.804], [-13.332, 7.225, 21.102], [-13.32, 9.09, 19.567], [-13.329, 9.092, 22.805], [-14.941, 10.029, 21.106], [-14.943, 11.895, 19.574], [-14.95, 11.896, 22.806], [-2.444, 8.413, 16.645], [-4.486, 6.289, 16.657], [-1.639, 5.64, 16.656], [-6.478, 4.151, 16.656], [-3.627, 3.499, 16.669], [-0.783, 2.845, 16.656], [-8.477, 2.069, 16.646], [-5.616, 1.363, 16.657], [-2.768, 0.706, 16.656], [0.034, 0.015, 16.645], [-7.669, -0.696, 16.632], [-4.811, -1.413, 16.631], [-2.011, -2.103, 16.631], [-6.866, -3.468, 16.631], [-4.06, -4.222, 16.631], [-6.057, -6.302, 16.632], [-10.103, 1.633, 14.242], [-4.041, 7.933, 14.242], [-9.295, -1.167, 14.242], [-6.062, 5.833, 14.242], [-3.233, 5.133, 14.242], [-8.487, -3.966, 14.242], [-8.082, 3.733, 14.242], [-5.254, 3.033, 14.242], [-2.425, 2.333, 14.242], [-7.678, -6.766, 14.242], [-7.274, 0.933, 14.242], [-4.445, 0.233, 14.242], [-1.616, -0.467, 14.242], [-6.466, -1.867, 14.242], [-3.637, -2.566, 14.242], [-5.658, -4.666, 14.242], [-9.699, 3.266, 11.848], [-3.637, 9.566, 11.848], [-8.891, 0.467, 11.848], [-5.658, 7.466, 11.848], [-2.829, 6.766, 11.848], [-8.082, -2.333, 11.848], [-7.678, 5.366, 11.848], [-4.85, 4.666, 11.848], [-2.021, 3.966, 11.848], [-7.274, -5.133, 11.848], [-6.87, 2.566, 11.848], [-4.041, 1.867, 11.848], [-1.212, 1.167, 11.848], [-6.062, -0.233, 11.848], [-3.233, -0.933, 11.848], [-5.254, -3.033, 11.848], [-6.062, -6.3, 9.446], [0.0, 0.0, 9.446], [-8.487, 2.1, 9.446], [-2.021, -2.1, 9.446], [-2.425, 8.4, 9.446], [-7.678, -0.7, 9.446], [-4.041, -4.2, 9.446], [-4.445, 6.3, 9.446], [-1.616, 5.6, 9.446], [-6.87, -3.5, 9.446], [-6.466, 4.2, 9.446], [-3.637, 3.5, 9.446], [-8.891, -5.6, 9.446], [-5.658, 1.4, 9.446], [-2.829, 0.7, 9.446], [-4.85, -1.4, 9.446], [-5.658, -4.666, 7.0], [-7.678, -6.766, 7.0], [-8.082, 3.733, 7.0], [-1.616, -0.467, 7.0], [-10.103, 1.633, 7.0], [-7.274, 0.933, 7.0], [-3.637, -2.566, 7.0], [-4.041, 7.933, 7.0], [-9.295, -1.167, 7.0], [-6.466, -1.867, 7.0], [-6.062, 5.833, 7.0], [-3.233, 5.133, 7.0], [-8.487, -3.966, 7.0], [-5.254, 3.033, 7.0], [-2.425, 2.333, 7.0], [-4.445, 0.233, 7.0]]}, "structure_after_dft": {"cell_A": [[-3.233, 11.199, 0.0], [-8.082, -8.4, 0.0], [0.0, 0.0, 29.806]], "symbols": ["W", "S", "Se", "W", "S", "Se", "W", "S", "Se", "W", "S", "Se", "W", "S", "Se", "W", "S", "Se", "W", "S", "Se", "W", "S", "Se", "W", "S", "Se", "W", "S", "Se", "W", "S", "Se", "W", "S", "Se", "W", "S", "Se", "Au", "Au", "Au", "Au", "Au", "Au", "Au", "Au", "Au", "Au", "Au", "Au", "Au", "Au", "Au", "Au", "Au", "Au", "Au", "Au", "Au", "Au", "Au", "Au", "Au", "Au", "Au", "Au", "Au", "Au", "Au", "Au", "Au", "Au", "Au", "Au", "Au", "Au", "Au", "Au", "Au", "Au", "Au", "Au", "Au", "Au", "Au", "Au", "Au", "Au", "Au", "Au", "Au", "Au", "Au", "Au", "Au", "Au", "Au", "Au", "Au", "Au", "Au", "Au", "Au", "Au", "Au", "Au", "Au", "Au", "Au", "Au", "Au", "Au", "Au", "Au", "Au", "Au", "Au", "Au"], "positions_A": [[-16.563, -3.965, 20.963], [-16.56, -2.101, 19.431], [-16.561, -2.097, 22.66], [-18.181, -1.172, 20.958], [-18.184, 0.698, 19.431], [-18.18, 0.697, 22.66], [-19.796, 1.632, 20.963], [-19.8, 3.508, 19.434], [-19.795, 3.5, 22.667], [-14.942, -1.164, 20.958], [-14.948, 0.705, 19.431], [-14.951, 0.702, 22.66], [-16.568, 1.637, 20.958], [-16.577, 3.513, 19.426], [-16.568, 3.503, 22.66], [-18.184, 4.441, 20.962], [-18.18, 6.313, 19.427], [-18.177, 6.307, 22.662], [-13.332, 1.634, 20.963], [-13.343, 3.494, 19.427], [-13.339, 3.5, 22.662], [-14.954, 4.435, 20.956], [-14.948, 6.3, 19.42], [-14.948, 6.3, 22.657], [-16.56, 7.238, 20.956], [-16.546, 9.105, 19.426], [-16.56, 9.102, 22.66], [-10.098, 1.634, 20.97], [-10.103, 3.495, 19.434], [-10.099, 3.502, 22.667], [-11.719, 4.427, 20.962], [-11.719, 6.282, 19.426], [-11.715, 6.296, 22.66], [-13.329, 7.227, 20.956], [-13.32, 9.093, 19.427], [-13.327, 9.093, 22.662], [-14.94, 10.032, 20.962], [-14.94, 11.898, 19.434], [-14.949, 11.898, 22.667], [-2.438, 8.41, 16.601], [-4.488, 6.283, 16.625], [-1.638, 5.645, 16.625], [-6.494, 4.158, 16.625], [-3.637, 3.5, 16.654], [-0.802, 2.845, 16.625], [-8.489, 2.084, 16.601], [-5.621, 1.373, 16.625], [-2.778, 0.696, 16.624], [0.015, 0.006, 16.601], [-7.665, -0.683, 16.592], [-4.815, -1.411, 16.586], [-2.014, -2.12, 16.592], [-6.878, -3.463, 16.586], [-4.07, -4.224, 16.586], [-6.083, -6.296, 16.592], [-10.103, 1.633, 14.237], [-4.041, 7.933, 14.237], [-9.295, -1.167, 14.237], [-6.062, 5.833, 14.237], [-3.233, 5.133, 14.237], [-8.487, -3.966, 14.237], [-8.082, 3.733, 14.237], [-5.254, 3.033, 14.237], [-2.425, 2.333, 14.237], [-7.678, -6.766, 14.237], [-7.274, 0.933, 14.237], [-4.445, 0.233, 14.237], [-1.616, -0.467, 14.237], [-6.466, -1.867, 14.237], [-3.637, -2.566, 14.237], [-5.658, -4.666, 14.237], [-9.699, 3.266, 11.91], [-3.637, 9.566, 11.91], [-8.891, 0.467, 11.91], [-5.658, 7.466, 11.91], [-2.829, 6.766, 11.91], [-8.082, -2.333, 11.91], [-7.678, 5.366, 11.91], [-4.85, 4.666, 11.91], [-2.021, 3.966, 11.91], [-7.274, -5.133, 11.91], [-6.87, 2.566, 11.91], [-4.041, 1.867, 11.91], [-1.212, 1.167, 11.91], [-6.062, -0.233, 11.91], [-3.233, -0.933, 11.91], [-5.254, -3.033, 11.91], [-6.062, -6.3, 9.58], [0.0, 0.0, 9.58], [-8.487, 2.1, 9.58], [-2.021, -2.1, 9.58], [-2.425, 8.4, 9.58], [-7.678, -0.7, 9.58], [-4.041, -4.2, 9.58], [-4.445, 6.3, 9.58], [-1.616, 5.6, 9.58], [-6.87, -3.5, 9.58], [-6.466, 4.2, 9.58], [-3.637, 3.5, 9.58], [-8.891, -5.6, 9.58], [-5.658, 1.4, 9.58], [-2.829, 0.7, 9.58], [-4.85, -1.4, 9.58], [-5.658, -4.666, 7.199], [-7.678, -6.766, 7.199], [-8.082, 3.733, 7.199], [-1.616, -0.467, 7.199], [-10.103, 1.633, 7.199], [-7.274, 0.933, 7.199], [-3.637, -2.566, 7.199], [-4.041, 7.933, 7.199], [-9.295, -1.167, 7.199], [-6.466, -1.867, 7.199], [-6.062, 5.833, 7.199], [-3.233, 5.133, 7.199], [-8.487, -3.966, 7.199], [-5.254, 3.033, 7.199], [-2.425, 2.333, 7.199], [-4.445, 0.233, 7.199]]}}], "notes_on_the_results": {"notes": ["the sheet is polar, so its ionisation energy and affinity are those of the side that faces the contact; on the free sheet's far side the vacuum level differs from that side's by −0.71 eV, in r²SCAN"]}, "run_times": ["starting structure from the learned potential PET-MAD, 2 runs (103 to 119 atoms): 48 to 86 s each on 16 vCPUs (AMD EPYC).", "r²SCAN+rVV10 relaxation in our DFT code, 2 runs (103 to 119 atoms): 771 to 1,957 s each on 60 vCPUs (Intel Xeon).", "r²SCAN+rVV10 single point in our DFT code, 2 runs (103 to 119 atoms): 182 to 294 s each on 60 vCPUs (AMD EPYC).", "r²SCAN+rVV10 single points on the whole and its two parts in our DFT code, 2 runs (103 to 119 atoms): 204 to 772 s each on 60 vCPUs (AMD EPYC, Intel Xeon)."]}